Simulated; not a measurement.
{"formula": "Ag2InGa3", "space_group": "R-3m", "property": "electric field gradients and quadrupole couplings", "method": {"name": "r²SCAN", "program": "dft", "known_error": "In our tests on 74 crystals, 83 quadrupole couplings of various elements lay typically 10% from the measured ones, and within 25% four times in five, though small ones can be far off."}, "notes": ["The gradients are for atoms at rest. Vzz is the tensor's principal value of largest size. A coupling is the size of eQVzz/h, for the isotope's tabulated quadrupole moment Q (Stone, IAEA, INDC(NDS)-0833, 2021). A site's number counts its element's sites in the structure's order.", "Spin–orbit coupling is left out, which can move the gradients at and beside In. In our tests it moved some heavy elements' by next to nothing, and Bi's in Bi₂Se₃ by over half."], "caution": "Some of these results are doubtful; see the notes after them.", "values": {"sites": {"Ag1": {"Vzz_1e21_V_per_m2": null}, "Ag2": {"Vzz_1e21_V_per_m2": -1.68, "asymmetry": 0.68}, "In": {"Vzz_1e21_V_per_m2": -8.48, "asymmetry": 0.0, "isotope": "115In", "quadrupole_coupling_size_MHz": 158, "highest_NQR_line_MHz": 26.4}, "Ga": {"Vzz_1e21_V_per_m2": -4.63, "asymmetry": 0.21, "Vzz_axis": "at 37° to its shortest bond (to Ag)", "isotope": "69Ga", "quadrupole_coupling_size_MHz": 19.1, "highest_NQR_line_MHz": 9.64}}}, "structure": {"cell": {"a": 6.319, "c": 19.738}, "sites": [["Ag", "3a", 0, 0, 0], ["Ag", "9e", 0.5, 0, 0], ["In", "6c", 0, 0, 0.2164], ["Ga", "18h", 0.1555, 0.8445, 0.5581]], "relaxed_in": "r²SCAN", "starting_structure": "a calculated one from the Alexandria database"}, "ground_state": {"method": "r²SCAN", "program": "dft", "energy_above_hull_meV_per_atom": 134, "magnetic_order": "none"}, "notes_on_the_results": {"notes": ["In 10²¹ V/m², Vzz comes out as −0.53 (asymmetry 0.00) at Ag1. That isn't given as a value, since it changes much with the k-points.", "By Löwdin's projections, Ga's p orbital along the axis of Vzz holds 0.78 electrons, and the two across it 0.62 each on average. These counts move charge from anions to cations, so they compare only between sites with like neighbours, and to about 0.03 electron. In our tests an imbalance of under 0.2 electron followed the gradient poorly.", "At Ag2 and In, a coarser mesh of k-points may change the gradient by up to a quarter, or by 0.04 × 10²¹ V/m² where it is small."]}, "run_times": {"this_property": ["r²SCAN single point with electric field gradients (12 atoms, 800 k-points): 10 s on 16 vCPUs (AMD EPYC).", "r²SCAN single point with electric field gradients (12 atoms, 432 k-points): 24 s on 4 vCPUs (Intel Xeon).", "r²SCAN single point (12 atoms, 432 k-points): 37 s on 4 vCPUs (Intel Xeon).", "Together these used 6.7 vCPU-minutes."]}}